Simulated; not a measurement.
{"formula": "CsZnPuCl6", "space_group": "P312", "property": "electric field gradients and quadrupole couplings", "method": {"name": "r²SCAN+U (U = 1 eV on Pu)", "program": "dft", "known_error": "In our tests on 74 crystals, none a known magnet or with a U, 83 quadrupole couplings lay typically 10% from the measured ones, but small ones can be far off, and in four salts with nearly degenerate d orbitals Fe's Mössbauer splittings were mostly 1.6 to 3 times too large."}, "notes": ["The gradients are for atoms at rest. Vzz is the tensor's principal value of largest size. A coupling is the size of eQVzz/h, for the isotope's tabulated quadrupole moment Q (Stone, IAEA, INDC(NDS)-0833, 2021).", "Spin–orbit coupling is left out, which can move the gradients at and beside Pu. In our tests it moved some heavy elements' by next to nothing, and Bi's in Bi₂Se₃ by over half.", "The remaining notes are on the crystal's structure and ground state.", "With spin–orbit coupling a gap in r²SCAN+U is usually too narrow, so it needn't be nearer the real one than the gap without.", "r²SCAN+U can choose the wrong magnetic order, or give one to a crystal that really has none."], "caution": "Some of these results are doubtful; see the notes after them.", "values": {"sites": {"Cs": {"Vzz_1e21_V_per_m2": -5.5, "asymmetry": 0.06, "isotope": "133Cs", "quadrupole_coupling_size_MHz": 0.456, "highest_NQR_line_MHz": 0.098}, "Zn": {"Vzz_1e21_V_per_m2": -0.4, "asymmetry": 0.71, "isotope": "67Zn", "quadrupole_coupling_size_MHz": 1.19, "highest_NQR_line_MHz": 0.33}, "Pu": {"Vzz_1e21_V_per_m2": null}, "Cl": {"Vzz_1e21_V_per_m2": 5.96, "asymmetry": 0.82, "isotope": "35Cl", "quadrupole_coupling_size_MHz": 11.8, "highest_NQR_line_MHz": 6.52}}}, "structure": {"cell": {"a": 6.819, "c": 7.749}, "sites": [["Cs", "1a", 0, 0, 0], ["Zn", "1d", "1/3", "2/3", 0.5], ["Pu", "1f", "2/3", "1/3", 0.5], ["Cl", "6l", 0.0285, 0.3835, 0.3118]], "relaxed_in": "r²SCAN+U (U = 1 eV on Pu)", "starting_structure": "a calculated one from the Alexandria database"}, "ground_state": {"method": "r²SCAN+U", "program": "dft", "energy_above_hull_meV_per_atom": 55, "magnetic_order": "ferromagnetic", "kind_of_order_is_decided_in_this_method": false}, "notes_on_the_results": {"notes": ["In 10²¹ V/m², Vzz comes out as +15.3 (asymmetry 0.30) at Pu. That isn't given as a value, since the f shell may be partly filled, and this calculation can't be relied on for which of its orbitals are filled.", "By Löwdin's projections, Cl's p orbital along the axis of Vzz holds 1.81 electrons, and the two across it 1.85 each on average. These counts move charge from anions to cations, so they compare only between sites with like neighbours, and to about 0.03 electron. In our tests an imbalance of under 0.2 electron followed the gradient poorly.", "The gradients are those of the magnetic state, whose order, uneven filling of the orbitals or slight distortion can give a site a gradient or an asymmetry that the structure's symmetry forbids. Where it makes a site's atoms differ, the largest is given. Vzz runs from −5.96 to +5.96 at Cl. An NQR line leaves out the hyperfine field of that order, which would split it.", "Where the asymmetry is near 1, Vzz's sign and axis say little.", "The remaining notes are on the crystal's structure and ground state.", "The ground state's moments on plutonium are the spins alone, without the orbital moments that spin–orbit coupling brings. The real moments on plutonium, and their order, may be quite different, or they may vanish.", "The magnetic order is undecided, since the lowest states are too close to rank with confidence.", "An order of the f orbitals strains the crystal by up to 0.2% and shifts atoms by up to 0.02 Å, which is averaged out in the structure that is given.", "The electrons with a U may settle in several states, and this is the lowest that a search found in this cell."]}, "run_times": {"this_property": ["r²SCAN+U single point with electric field gradients (9 atoms, 180 k-points, spin-polarised): 87 s on 16 vCPUs (Intel Xeon).", "r²SCAN+U single point (9 atoms, 180 k-points, spin-polarised): 72 s on 16 vCPUs (Intel Xeon).", "Together these used 42 vCPU-minutes."]}}